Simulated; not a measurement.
{"material": "amorphous Ho₀.₇Ti₀.₃O₁.₂N₀.₃ on GaN", "family": "amorphous insulators on GaN and silicon carbide", "design": {"channel": "GaN", "host": "Ho", "guest": "Ti", "share": 0.3, "nitrogen": 0.2}, "what": "one cell of amorphous Ho₀.₇Ti₀.₃O₁.₂N₀.₃", "formula": "Ho28Ti12N12O48", "method": "Quenched from the melt with the learned potential PET-MAD, which also gave the vibrations, and relaxed with its cell in r²SCAN (our DFT code). The gap with vibrations is from one snapshot, so its difference from the gap at rest is noisy. A gap is at Γ. It passes over one filled level for every 20 anions, and up to as many empty ones that are spread over fewer than ten atoms. The optical permittivity is from r²SCAN in VASP.", "check_against_measurements": {"summary": "Barriers for holes were compared with 18 photoemission values from three groups, mostly of simple oxides on GaN. A change of insulator within one group's values was 0.63 eV off, against 1.03 eV for predicting no change, but among the metal oxides alone it was hardly better than predicting no change. Barriers for electrons failed the same check (1.6 eV off, no better than no change), and oxynitrides, the interface's own dipole and the other properties are unchecked.", "properties": {"barrier for holes": {"bar": "missed, with an error in a change of 0.63 eV, where 0.5 was allowed and predicting no change gives 1.03", "least_change_taken_as_resolved": "0.65 eV"}}, "failed": {"barrier for electrons": "an error in a change of 1.63 eV, against a bar of 0.50 and 1.60 for predicting no change"}}, "known_limit": "Against 12 measured cases on GaN and SiC, ten of this method's conduction edges were within about 0.8 eV, as often high as low. MgO's was about 3 eV too low, and that of an oxide of Al and Ti 1.5 eV too high. So a change in the barrier for electrons between insulators was no better than predicting none. Where our DFT code holds a lanthanide's 4f shell in the core, it uses pslibrary's PAW files with an added f projector. That projector was set by agreement with VASP, so a repeat in VASP isn't wholly independent.", "caveats": ["The learned potential treated Ho as Y. DFT has Ho with its 4f shell in the core, so the edges leave out any 4f levels.", "By our own rule, a cell is partly crystallised if its cations' strongest Bragg peak is over half a perfect crystal's. Glassy ones have 0.15 to 0.4 of it, and some lie between.", "The hybrid's gaps of these glasses can miss those of real films by about 2 eV either way. Silica's is 9.9 eV against a measured 8.9 (Afanas'ev and Stesmans, 2000), and MgO's barriers on GaN are 2.3 eV for holes and 0.1 for electrons, against a measured 1.2 and 2.8 (Supardan and colleagues, 2019)."], "quench_ps": 13.8, "partly_crystallised": false, "density_g_cm3": 7.343, "optical_permittivity_zz": 4.682, "gap_ev": {"r2scan": 3.054, "hse06": 4.032, "dielectric_dependent_pbe0": 4.475, "dielectric_dependent_pbe0_with_vibrations": 4.202}, "cations": {"Ho": {"anions_around": 6.464, "median_bond_angstrom": 2.296}, "Ti": {"anions_around": 5.167, "median_bond_angstrom": 1.96}}, "largest_force_left_ev_angstrom": 0.039, "structure_from_learned_potential": {"lattice_angstrom": [[11.245, 0.0, 0.0], [0.0, 11.245, 0.0], [0.0, 0.0, 11.245]], "sites_fractional": [["O", 0.6285, 0.7382, 0.1039], ["Ti", 0.4429, 0.7507, 0.7469], ["N", 0.558, 0.3916, 0.7212], ["O", 0.3044, 0.4203, 0.0121], ["Ho", 0.5933, 0.353, 0.3416], ["Ti", 0.5303, 0.5914, 0.1732], ["N", 0.0605, 0.8709, 0.8155], ["Ho", 0.9968, 0.2853, 0.1976], ["O", 0.7433, 0.5666, 0.6598], ["O", 0.0656, 0.8882, 0.391], ["Ho", 0.719, 0.0751, 0.1604], ["N", 0.1482, 0.5469, 0.5649], ["Ti", 0.607, 0.029, 0.4278], ["O", 0.2914, 0.6628, 0.8139], ["N", 0.4343, 0.4556, 0.2182], ["Ho", 0.7069, 0.0549, 0.7332], ["Ho", 0.1581, 0.0595, 0.4591], ["Ho", 0.8708, 0.2213, 0.4892], ["N", 0.545, 0.3979, 0.9752], ["Ho", 0.9265, 0.573, 0.5872], ["O", 0.6676, 0.4979, 0.1947], ["O", 0.0025, 0.6281, 0.7636], ["Ti", 0.4531, 0.3256, 0.099], ["Ho", 0.2467, 0.8038, 0.9623], ["N", 0.3735, 0.8927, 0.8325], ["O", 0.489, 0.9251, 0.4858], ["O", 0.9129, 0.7766, 0.6083], ["O", 0.8515, 0.202, 0.0807], ["O", 0.3851, 0.6894, 0.0874], ["Ti", 0.0509, 0.0248, 0.722], ["Ti", 0.5465, 0.2664, 0.8529], ["O", 0.9765, 0.6026, 0.4008], ["Ho", 0.9529, 0.2192, 0.9068], ["N", 0.5879, 0.9673, 0.995], ["N", 0.8307, 0.9106, 0.1945], ["N", 0.1278, 0.1812, 0.3092], ["O", 0.7511, 0.7761, 0.4043], ["O", 0.1208, 0.1561, 0.7846], ["O", 0.8493, 0.3984, 0.8933], ["Ti", 0.924, 0.7825, 0.7859], ["Ho", 0.1652, 0.727, 0.6782], ["Ho", 0.4161, 0.7424, 0.4469], ["Ho", 0.7351, 0.3667, 0.0509], ["O", 0.698, 0.4768, 0.4506], ["O", 0.3315, 0.7891, 0.6124], ["O", 0.1914, 0.9784, 0.6339], ["Ti", 0.7339, 0.7887, 0.2387], ["O", 0.3509, 0.2184, 0.1935], ["Ho", 0.7639, 0.3725, 0.7252], ["Ho", 0.4779, 0.8665, 0.1509], ["O", 0.6994, 0.2229, 0.87], ["O", 0.6015, 0.2537, 0.1653], ["O", 0.9225, 0.4508, 0.1181], ["O", 0.4198, 0.1949, 0.9655], ["O", 0.7778, 0.8631, 0.7754], ["O", 0.8502, 0.6826, 0.1928], ["O", 0.7364, 0.2136, 0.6185], ["Ho", 0.3884, 0.9795, 0.6525], ["Ho", 0.4144, 0.5016, 0.8568], ["O", 0.1534, 0.446, 0.2903], ["O", 0.1148, 0.6538, 0.039], ["O", 0.4689, 0.4136, 0.4817], ["Ho", 0.9876, 0.5312, 0.9394], ["O", 0.714, 0.9701, 0.5511], ["O", 0.941, 0.3708, 0.6132], ["Ti", 0.4515, 0.0209, 0.9206], ["O", 0.767, 0.0904, 0.3646], ["Ho", 0.1401, 0.3638, 0.6613], ["Ti", 0.1342, 0.5706, 0.404], ["O", 0.8563, 0.3268, 0.3269], ["Ti", 0.1771, 0.8347, 0.2906], ["O", 0.8645, 0.7186, 0.9354], ["O", 0.984, 0.0662, 0.5527], ["O", 0.2887, 0.9455, 0.3192], ["Ho", 0.9591, 0.7957, 0.0882], ["O", 0.2546, 0.2346, 0.5327], ["N", 0.5219, 0.6542, 0.5929], ["Ho", 0.2371, 0.2659, 0.9136], ["O", 0.5947, 0.959, 0.2728], ["Ho", 0.837, 0.5191, 0.2933], ["O", 0.5261, 0.6963, 0.2937], ["O", 0.3432, 0.9667, 0.0507], ["O", 0.5309, 0.1729, 0.4435], ["O", 0.1344, 0.8798, 0.1362], ["O", 0.3155, 0.3563, 0.7542], ["Ho", 0.2528, 0.5556, 0.1464], ["Ho", 0.8769, 0.9247, 0.4327], ["Ho", 0.664, 0.7908, 0.9185], ["Ho", 0.2184, 0.0818, 0.1598], ["O", 0.0837, 0.3801, 0.8557], ["Ho", 0.2813, 0.31, 0.3465], ["O", 0.5632, 0.8632, 0.7194], ["O", 0.1033, 0.1929, 0.042], ["N", 0.2386, 0.685, 0.3335], ["O", 0.5317, 0.6621, 0.8545], ["Ti", 0.5871, 0.5076, 0.5801], ["Ho", 0.439, 0.27, 0.6088], ["O", 0.9017, 0.0777, 0.7863], ["Ho", 0.6949, 0.7722, 0.6022], ["N", 0.4931, 0.123, 0.7561]]}, "structure_after_r2scan": {"lattice_angstrom": [[11.233, 0.091, -0.034], [0.091, 10.947, -0.023], [-0.034, -0.023, 11.271]], "sites_fractional": [["O", 0.6343, 0.7336, 0.1007], ["Ti", 0.4467, 0.7536, 0.7389], ["N", 0.5548, 0.4009, 0.7261], ["O", 0.3019, 0.4176, 0.0155], ["Ho", 0.5918, 0.3566, 0.3436], ["Ti", 0.5283, 0.5859, 0.1694], ["N", 0.0579, 0.8723, 0.8229], ["Ho", 0.0014, 0.28, 0.1987], ["O", 0.7452, 0.5714, 0.662], ["O", 0.0592, 0.889, 0.3862], ["Ho", 0.7172, 0.0769, 0.1632], ["N", 0.1489, 0.5416, 0.5676], ["Ti", 0.6002, 0.0352, 0.4252], ["O", 0.2907, 0.6673, 0.8109], ["N", 0.4347, 0.453, 0.2223], ["Ho", 0.7003, 0.0565, 0.7319], ["Ho", 0.1515, 0.0569, 0.4589], ["Ho", 0.8606, 0.2274, 0.4943], ["N", 0.5448, 0.4058, 0.9829], ["Ho", 0.9289, 0.5724, 0.5881], ["O", 0.6708, 0.4975, 0.2015], ["O", 0.0044, 0.6248, 0.7634], ["Ti", 0.4549, 0.3224, 0.1005], ["Ho", 0.2489, 0.8038, 0.9605], ["N", 0.3678, 0.899, 0.827], ["O", 0.4829, 0.9363, 0.4897], ["O", 0.9157, 0.7798, 0.6086], ["O", 0.8535, 0.1982, 0.0817], ["O", 0.3852, 0.6825, 0.0786], ["Ti", 0.0445, 0.0247, 0.7201], ["Ti", 0.5446, 0.2721, 0.8537], ["O", 0.9776, 0.6002, 0.4037], ["Ho", 0.9545, 0.2191, 0.9098], ["N", 0.5906, 0.9641, 0.9923], ["N", 0.8332, 0.9106, 0.1977], ["N", 0.136, 0.1766, 0.3081], ["O", 0.7548, 0.7696, 0.3998], ["O", 0.1219, 0.1546, 0.7803], ["O", 0.8492, 0.3987, 0.8974], ["Ti", 0.9244, 0.7809, 0.7862], ["Ho", 0.1651, 0.7353, 0.6767], ["Ho", 0.4137, 0.7539, 0.4405], ["Ho", 0.7367, 0.3663, 0.0539], ["O", 0.7062, 0.4678, 0.4555], ["O", 0.3322, 0.7896, 0.6089], ["O", 0.1765, 0.9594, 0.63], ["Ti", 0.7425, 0.781, 0.2339], ["O", 0.3548, 0.2117, 0.1933], ["Ho", 0.7622, 0.3772, 0.7305], ["Ho", 0.4836, 0.8628, 0.1467], ["O", 0.6972, 0.2261, 0.8717], ["O", 0.605, 0.2537, 0.1669], ["O", 0.9249, 0.447, 0.1192], ["O", 0.4232, 0.1961, 0.9654], ["O", 0.7761, 0.8626, 0.7742], ["O", 0.8638, 0.6787, 0.1872], ["O", 0.7229, 0.22, 0.6195], ["Ho", 0.3746, 0.9868, 0.652], ["Ho", 0.4075, 0.5076, 0.8643], ["O", 0.1595, 0.4388, 0.2923], ["O", 0.1154, 0.6528, 0.0404], ["O", 0.472, 0.4221, 0.4854], ["Ho", 0.9876, 0.5316, 0.9423], ["O", 0.7126, 0.9727, 0.5472], ["O", 0.9381, 0.3685, 0.6214], ["Ti", 0.4537, 0.0206, 0.9177], ["O", 0.7598, 0.0979, 0.3631], ["Ho", 0.1392, 0.3572, 0.667], ["Ti", 0.1355, 0.5645, 0.407], ["O", 0.8699, 0.3245, 0.3289], ["Ti", 0.1737, 0.8319, 0.29], ["O", 0.8659, 0.7166, 0.9357], ["O", 0.9782, 0.072, 0.5471], ["O", 0.2894, 0.9376, 0.3235], ["Ho", 0.9632, 0.8009, 0.0834], ["O", 0.2598, 0.2211, 0.5389], ["N", 0.527, 0.6646, 0.585], ["Ho", 0.2376, 0.2626, 0.9155], ["O", 0.5882, 0.9641, 0.2723], ["Ho", 0.8411, 0.5164, 0.2956], ["O", 0.518, 0.7012, 0.2853], ["O", 0.3477, 0.9635, 0.0475], ["O", 0.522, 0.1837, 0.4368], ["O", 0.1375, 0.8805, 0.1338], ["O", 0.3152, 0.3559, 0.7589], ["Ho", 0.2511, 0.5533, 0.1499], ["Ho", 0.8719, 0.9282, 0.4269], ["Ho", 0.6663, 0.7845, 0.9154], ["Ho", 0.2226, 0.0759, 0.1603], ["O", 0.0835, 0.3773, 0.8591], ["Ho", 0.2878, 0.2986, 0.349], ["O", 0.5629, 0.87, 0.7189], ["O", 0.1063, 0.1857, 0.0407], ["N", 0.2382, 0.6809, 0.3342], ["O", 0.5319, 0.662, 0.8494], ["Ti", 0.5891, 0.5118, 0.5813], ["Ho", 0.4416, 0.2751, 0.6102], ["O", 0.897, 0.0845, 0.7819], ["Ho", 0.6978, 0.7767, 0.6009], ["N", 0.4931, 0.1268, 0.7552]]}, "run_times": ["r²SCAN and HSE06 on the channel's crystal in our DFT code (4 atoms): 11 s on 16 vCPUs (Intel Xeon).", "melt, quench and vibrations of the glass with PET-MAD, 6 runs (100 atoms): 1,833 to 1,997 s each on 4 vCPUs (AMD EPYC).", "r²SCAN relaxation of the glass in our DFT code, 6 runs (100 atoms): 248 to 917 s each on 16 vCPUs (AMD EPYC, Intel Xeon).", "levels of the glass in our DFT code, once with HSE06 and twice with dielectric-dependent PBE0, 6 runs (100 atoms): 270 to 608 s each on 16 vCPUs (AMD EPYC, Intel Xeon).", "melt and quench of the insulator on the channel with PET-MAD, 10 runs (284 atoms): 1,240 to 1,895 s each on 16 vCPUs (AMD EPYC).", "r²SCAN relaxation of the stack in our DFT code, 10 runs (374 atoms): 400 to 1,281 s each on 16 vCPUs (AMD EPYC, Intel Xeon)."]}